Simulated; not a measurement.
{"formula": "HgI3", "space_group": "C2", "property": "orbital make-up of the electronic states", "method": {"name": "r²SCAN+rVV10, with Löwdin's projections of the states", "program": "our DFT code", "known_error": "In our tests on 61 crystals, our DFT code and VASP agreed within 0.05 eV on a centre and 1 point on a share nine times in ten, but another choice of orbitals often changes a share by 10 to 60% of itself, and typically moves a centre by 0.1 eV, or by 0.3 for an early metal's d and 0.7 for a metal's p."}, "notes": ["Our DFT code projects the states on free atoms' orbitals, made orthogonal by Löwdin's method, and our own script averages over energy, so counts and shares are approximate.", "A shell's centre is the mean energy of the middle 80% of its filled states, over all its element's atoms, and its marks are the means around their 10% and 90% points. Its count includes its share of the bonds, so a formally empty shell has one too.", "Energies are from the valence-band top, and states are counted down to −17 eV. A shell may have gaps between its marks, so its centre is a mean and needn't be a level. Weight in a distant band can pull a mark far out, and the centre too.", "The shares of the highest filled and the lowest empty state are means over any states that are degenerate with them. Those within 0.3 eV can differ, since a flatter band nearby can outweigh that state.", "The rest of the states lies in shells that aren't named, such as most elements' outer s, or in no orbital, as between the atoms. Most metals' empty p shells aren't projected on, so their neighbours' counts and shares take in part of that weight.", "These states are calculated without spin–orbit coupling, which would split Hg 5d and I 5p.", "The remaining notes are on the crystal's structure and ground state.", "The gap of a halide in r²SCAN+rVV10 is typically 25 to 35% too narrow, by our tests.", "With spin–orbit coupling a gap in r²SCAN+rVV10 is usually too narrow, so it needn't be nearer the real one than the gap without."], "caution": "The crystal's structure or ground state is in some doubt; see the notes after the results.", "values": {"filled_shells": {"Hg 5d": {"electrons_per_atom": 10.0, "centre_eV": -6.31, "lower_mark_eV": -6.6, "upper_mark_eV": -5.5}, "I 5p": {"electrons_per_atom": 5.3, "centre_eV": -1.72, "lower_mark_eV": -4.4, "upper_mark_eV": -0.4}}, "shares_within_0.3_eV_of_the_valence_band_top_percent": {"I 5p": 97, "Hg 5d": 2, "the rest": 2}, "shares_within_0.3_eV_of_the_conduction_band_bottom_percent": {"I 5p": 84, "the rest": 15}, "shares_of_the_highest_filled_state_percent": {"I 5p": 98, "Hg 5d": 2, "the rest": 1}, "shares_of_the_lowest_empty_state_percent": {"I 5p": 68, "the rest": 32}}, "structure": {"cell": {"a": 12.487, "b": 6.898, "c": 8.508, "beta": 118.06}, "sites": [["Hg", "4c", 0.1863, 0, 0.0804], ["I", "2a", 0, 0.7259, 0], ["I", "2b", 0, 0.7549, 0.5], ["I", "4c", 0.1089, 0.2548, 0.788], ["I", "4c", 0.2364, 0.2625, 0.3658]], "relaxed_in": "r²SCAN+rVV10", "starting_structure": "a calculated one from the Open Quantum Materials Database"}, "ground_state": {"method": "r²SCAN+rVV10", "program": "our DFT code", "energy_above_hull_meV_per_atom": 8, "magnetic_order": "none"}, "notes_on_the_results": {"notes": ["The remaining notes are on the crystal's structure and ground state.", "Learned potentials relaxed some other structures of this formula and put them higher, and DFT didn't calculate them, so one may still be lower."]}, "run_times": {"this_property": ["Our DFT code, r²SCAN+rVV10 single point with density of states (8 atoms, 100 k-points, 800-point k-mesh for the density of states): 1.9 min on 16 vCPUs (Intel Xeon)."]}}